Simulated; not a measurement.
{"formula": "MgTaPd14", "space_group": "P4/mmm", "property": "Bader charges", "method": {"name": "r²SCAN, with Bader's analysis of the density", "program": "our DFT code", "known_error": "In our tests on over 100 crystals, our DFT code's and VASP's mean charges of an element differed by 0.01 e in the median, and by about 0.3 e at most, in perchlorates, where our DFT code's match a calculation with all the electrons."}, "notes": ["Sites are numbered by element in the order of the structure's list, and are given only where an element's atoms differ by 0.05 e or more.", "A Bader charge is not an oxidation state: in a salt it's usually smaller, and in an alloy it also counts how the atoms share the space.", "Our own script averages the atoms' charges, and gives any maximum of the density on a bond between two like atoms of a non-metal or metalloid to those atoms.", "Electrons between the atoms, as in an electride, count as an atom's unless the density has a maximum there.", "The values leave out spin–orbit coupling."], "values": {"mean_charges_e": {"Mg": 1.62, "Ta": 1.68, "Pd": -0.24}, "charges_of_unlike_sites_e": {"Pd1": -0.08, "Pd2": 0.01, "Pd3": -0.06, "Pd4": -0.44, "Pd5": -0.28}, "mean_basin_volumes_Å3": {"Mg": 5.3, "Ta": 12.6, "Pd": 15.9}}, "structure": {"cell": {"a": 5.565, "c": 7.783}, "sites": [["Mg", "1a", 0, 0, 0], ["Ta", "1c", 0.5, 0.5, 0], ["Pd", "1b", 0, 0, 0.5], ["Pd", "1d", 0.5, 0.5, 0.5], ["Pd", "2e", 0, 0.5, 0.5], ["Pd", "2f", 0, 0.5, 0], ["Pd", "8r", 0.2529, 0.2529, 0.2451]], "relaxed_in": "r²SCAN", "starting_structure": "a calculated one from the Alexandria database"}, "ground_state": {"method": "r²SCAN", "program": "our DFT code", "energy_above_hull_meV_per_atom": 29, "magnetic_order": "none"}, "run_times": {"this_property": ["Our DFT code, r²SCAN single point with Bader charges (16 atoms, 864 k-points): 45 s on 16 vCPUs (Intel Xeon)."]}}